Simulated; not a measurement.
{"formula": "BaS", "space_group": "Fm-3m", "property": "band gap", "method": {"name": "HSE06, without phonons or spin–orbit coupling, but for the values that name the coupling", "program": "dft", "known_error": "In our tests on 150 semiconductors to which it gave 1 to 4 eV, HSE06 missed the measured gap by 0.3 eV on average, and was up to about 1 eV too narrow in ionic ones."}, "notes": ["In our tests on 16 gaps under 4 eV, HSE06 with the coupling was 0.2 eV narrower than measured on average, and it can be 1 eV narrower in an ionic crystal."], "values": {"band_gap_eV": 3.12, "gap_type": "indirect", "valence_top_at": "Γ", "conduction_bottom_at": "X", "least_direct_gap_eV": 3.25, "least_direct_gap_at": "X", "band_gap_with_spin_orbit_eV": 3.07}, "measured": ["The measured band gap is 3.88 eV, at an unstated temperature, taken here to be of the form with space group Fm-3m (quoted by Pozhivatenko, Ukrainian Journal of Physics, 2020).", "The measured optical gap is 3.88 eV, at an unstated temperature, taken here to be of the form with space group Fm-3m (quoted by Bouhemadou et al., 2006).", "A measured gap includes the effects of vibrations and of spin–orbit coupling, which usually narrow it, and an optical one is lower again by the exciton's binding. Where the gap is indirect, a value that isn't said to be direct or indirect may be the lowest direct gap.", "A measured optical gap includes the effect of vibrations, which usually narrow it, by as much as 1 eV in the widest gaps. The exciton's binding lowers it too, and only some calculations include that. It can lie above a calculated one where the gap is indirect or forbidden, or where it is read from a Tauc plot, which depends on the kind of transition that is assumed.", "Measured: band gap 3.81 eV (NaCl type, single crystal, 2 K, indirect, X conduction band to Γ valence band).", "Measured: band gap 3.8 eV (rock salt, indirect).", "Measured: smallest direct gap 3.94 eV (NaCl type, single crystal, 2 K, direct gap at X point)."], "structure": {"cell": {"a": 6.392}, "sites": [["Ba", "4a", 0, 0, 0], ["S", "4b", 0.5, 0.5, 0.5]], "relaxed_in": "r²SCAN+rVV10", "starting_structure": "a measured one from the Crystallography Open Database"}, "ground_state": {"method": "r²SCAN+rVV10", "program": "dft", "energy_above_hull_meV_per_atom": 0, "band_gap_eV": 2.5, "magnetic_order": "none"}, "notes_on_the_results": {"notes": ["The gap with spin–orbit coupling is HSE06's, less the 0.05 eV that the coupling takes from the gap in r²SCAN on this structure."]}, "run_times": {"this_property": ["HSE06 single point with band energies (2 atoms, 5×5×5 k-mesh, bands at 2 k-points): 4 s on 16 vCPUs (Intel Xeon).", "r²SCAN single point, 2 runs (2 atoms): 1 s (5×5×5 k-mesh) and 1 s (8×8×8 k-mesh) on 4 vCPUs (Intel Xeon).", "r²SCAN single point with band energies, 3 runs (2 atoms, 5×5×5 k-mesh): from 1 s (bands at 6 k-points) to 3 s (bands at 47 k-points) on 4 vCPUs (Intel Xeon), summing to 6 s.", "r²SCAN+SOC single point with band energies (2 atoms, 5×5×5 k-mesh, with a search for the band edges): 8 s on 4 vCPUs (Intel Xeon).", "Together these used 2.1 vCPU-minutes.", "Of these, the runs added for a study of the band edges with spin–orbit coupling used 64 vCPU-seconds."]}}